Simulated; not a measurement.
{"formula": "KRa2Cr2F11", "space_group": "I4/mmm", "property": "relaxed structure and formation energy", "method": {"name": "r²SCAN+U (U = 1 eV on Cr)", "program": "dft", "known_error": "On oxides and halides with a U in our tests, it missed measured formation enthalpies by 0.03 eV per atom and volumes by 1% on average."}, "notes": ["DFT took every step of the relaxation. No distortion of lower symmetry was looked for, except any that an order of spins or orbitals brings, so the crystal may be unstable against one.", "The values with spin–orbit coupling rest on a further run, with no atom moved and the spins started along c. All the others leave it out.", "The hull is built from a list of measured and predicted phases of these elements, in the same method. Most of those were relaxed by a learned potential and then loosely by DFT, which in a few left the potential's cell as it was.", "The energies of the metals with a U, and of O₂, F₂ and Cl₂, each have a shift that is fitted to measured formation enthalpies.", "In our tests on fluorides of Cr and Co, the method favoured the metal's higher valence by about 0.2 eV per metal atom, which bears on the energy above the hull.", "A label such as F1 counts that element's sites, in the structure's order.", "The formation energy is relative to bcc K, bcc Ra, Cr's fitted energy and F₂'s fitted energy.", "Our list of phases has no other structure of this formula, so none was compared.", "Nearly all the compounds of Ra from which the hull is built are copies of like elements' compounds, so a missing competing phase is likelier than usual.", "Radium has no stable isotope, so this crystal is radioactive.", "In our tests on five chlorides and bromides, the gap in r²SCAN with a U was up to 1.5 eV too narrow. We have tested no fluoride, whose gap may be several eV too narrow.", "r²SCAN+U can choose the wrong magnetic order, or give one to a crystal that really has none."], "values": {"formation_energy_eV_per_atom": -3.503, "energy_above_hull_meV_per_atom": 19, "band_gap_eV": 4.07, "gap_is_direct": false, "least_direct_gap_eV": 4.14, "density_g_per_cm3": 4.8, "volume_Å3_per_atom": 17.37, "magnetic_order": "antiferromagnetic", "kind_of_order_is_decided_in_this_method": true, "net_moment_μB_per_formula_unit": 0.0, "formation_energy_with_spin_orbit_eV_per_atom": -3.501, "band_gap_with_spin_orbit_eV": 4.07, "dimensions_of_bonding": 3, "is_polar": false, "nearest_neighbours_Å": {"Cr–F": 1.88, "Ra–F": 2.84, "K–F": 3.06}, "neighbours": {"K": "8 F at 3.06 Å [KF₈ cube]", "Ra": "12 F (8 at 2.84 and 4 at 3.00 Å) [RaF₁₂ cuboctahedron]", "Cr": "6 F (1 at 1.88 and 5 at 1.92 Å) [CrF₆ octahedron]", "F1": "2 Cr at 1.88 Å (180° apart)", "F2": "1 Cr at 1.92 Å and 4 Ra at 3.00 Å", "F3": "1 Cr at 1.92 Å, 2 Ra at 2.84 Å and 1 K at 3.06 Å"}, "shortest_distances_of_other_pairs_Å": {"Ra–Cr": 3.59, "Cr–Cr": 3.77}, "lowest_mixture_of_other_formulas": [{"formula": "RaCrF5", "space_group": "P2_12_12_1", "share_of_atoms": 0.729, "formation_energy_eV_per_atom": -3.588, "structure_is_by_analogy": true}, {"formula": "K3CrF6", "space_group": "P2_1/c", "share_of_atoms": 0.208, "formation_energy_eV_per_atom": -3.123, "structure_is_by_analogy": true}, {"formula": "RaF2", "space_group": "Fm-3m", "share_of_atoms": 0.062, "formation_energy_eV_per_atom": -4.086}], "energy_above_that_mixture_meV_per_atom": 19}, "structure": {"cell": {"a": 5.998, "c": 15.449}, "sites": [["K", "2a", 0, 0, 0], ["Ra", "4d", 0, 0.5, 0.25], ["Cr", "4e", 0, 0, 0.3781], ["F", "2b", 0, 0, 0.5], ["F", "4e", 0, 0, 0.254], ["F", "16m", 0.2255, 0.2255, 0.3716]], "relaxed_in": "r²SCAN+U (U = 1 eV on Cr)", "before_relaxation": {"source": "a guess, made by putting other elements into a structure that a learned potential had relaxed, and scaling its cell", "space_group": "I4/mmm", "cell": {"a": 6.045, "c": 15.495}, "sites": [["K", "2a", 0, 0, 0], ["Ra", "4d", 0, 0.5, 0.25], ["Cr", "4e", 0, 0, 0.3755], ["F", "2b", 0, 0, 0.5], ["F", "4e", 0, 0, 0.2503], ["F", "16m", 0.2279, 0.2279, 0.3678]]}}, "notes_on_the_results": {"notes": ["Through its 12 F, Ra shares faces with 4 Ra and 4 Cr, and corners with 4 Ra. Through its 6 F, Cr shares faces with 4 Ra, and a corner with 1 Cr (Cr–F–Cr 180°). That count leaves out K.", "Occupations of the d shells' natural orbitals, out of 1 for each spin, with U = 1 eV on Cr: Cr, majority 0.98, 0.97 × 2, 0.25, 0.24 and minority 0.20, 0.19, 0.09 × 3.", "The band gap is indirect, from the zone-boundary point k = (0.5, 0.5, 0.5) to the zone-boundary point k = (0, 0, 1). The least direct gap lies at the zone-boundary point k = (0, 0, 1). Here k is in the reciprocal axes of the conventional cell."]}, "run_times": {"relaxation_and_ground_state": ["r²SCAN+U single point, 9 runs: from 30 s (16 atoms, 32 k-points, light settings) to 74 s (32 atoms, 16 k-points, spin-polarised, light settings) on 4 vCPUs (Intel Xeon), summing to 8.1 min.", "r²SCAN+U single point, 2 runs (32 atoms, 32 k-points, spin-polarised, light settings): 10 to 11 s each on 16 vCPUs (AMD EPYC).", "r²SCAN+U relaxation, 4 runs (16 atoms, spin-polarised): from 46 s (147 k-points, 2 steps) to 70 s (32 k-points, 6 steps) on 16 vCPUs (Intel Xeon), summing to 4.2 min.", "r²SCAN+U single point with band energies, 2 runs (16 atoms, 147 k-points, spin-polarised): 39 s (bands at 19 k-points) and 94 s (bands at 41 k-points) on 16 vCPUs (Intel Xeon).", "r²SCAN+U single point with band energies (16 atoms, 32 k-points, bands at 10 k-points, spin-polarised): 73 s on 4 vCPUs (Intel Xeon).", "r²SCAN+U+SOC single point with band energies (16 atoms, 32 k-points, bands at 10 k-points): 97 s on 16 vCPUs (Intel Xeon).", "Together these used 2.9 vCPU-hours."]}}